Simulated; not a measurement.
{"material": "amorphous Hf₅₀Al₃₉Si₁₁ oxide", "nominal_atomic_percent": {"Al": 13.9, "Hf": 17.83, "O": 64.35, "Si": 3.92}, "how_its_cells_were_made": "The learned potential PET-MAD-S 1.6 cooled 6 melts of about 101 atoms (starting temperature 3700 to 4300 K) at 82 to 94 K/ps, with its pressure corrected to DFT's, to 45% of their starting temperature, and then to 300 K in a few ps. VASP, in r²SCAN+rVV10 without spin, then relaxed each glass's atoms and volume at 0 K. Springs kept the hot anions from pairing. So fast a quench leaves more disorder than a real glass has, and the composition may really crystallise or unmix.", "cell": "Number 2 of 6. One cell's values scatter about the glass's.", "atoms_in_the_cell": {"Al": 14, "Hf": 18, "O": 65, "Si": 4}, "structure": {"method": "A learned potential's quench, last relaxed in r²SCAN+rVV10 by our DFT code.", "cubic_cell_side_angstrom": 10.59, "positions_angstrom": {"Al": [[1.88, 6.95, 5.64], [2.54, 1.96, 6.55], [0.72, 3.89, 4.82], [2.51, 0.04, 9.02], [7.48, 8.77, 1.84], [9.32, 6.44, 1.3], [6.51, 6.51, 0.47], [3.1, 9.23, 3.53], [3.44, 8.42, 0.66], [8.67, 2.98, 3.78], [4.17, 8.19, 6.43], [7.98, 8.17, 6.34], [0.63, 1.08, 4.05], [10.1, 1.26, 9.1]], "Hf": [[7.24, 1.01, 0.44], [6.35, 5.95, 7.5], [0.58, 9.5, 6.75], [8.26, 4.12, 9.5], [7.1, 6.39, 4.06], [10.29, 3.3, 1.3], [10.36, 9.3, 0.05], [1.54, 6.0, 2.54], [3.19, 4.56, 7.91], [8.39, 0.88, 6.0], [5.68, 8.53, 9.17], [6.27, 3.73, 2.38], [10.27, 8.37, 3.83], [3.72, 5.38, 0.55], [0.83, 6.59, 8.86], [5.77, 3.13, 5.97], [5.36, 0.77, 7.96], [4.04, 5.07, 4.36]], "O": [[4.95, 9.55, 7.43], [5.14, 3.26, 3.94], [0.34, 10.07, 4.77], [9.03, 9.51, 6.65], [3.87, 1.25, 9.34], [7.81, 4.59, 3.49], [7.68, 6.77, 1.88], [2.08, 3.01, 7.87], [7.14, 2.64, 9.78], [3.38, 9.21, 9.69], [1.85, 7.9, 3.69], [4.37, 9.32, 4.79], [6.23, 7.85, 5.62], [2.47, 7.03, 1.13], [3.25, 4.83, 2.44], [5.24, 4.22, 7.84], [10.03, 4.29, 5.87], [9.53, 1.52, 4.42], [10.35, 3.68, 3.34], [9.93, 2.81, 9.92], [2.07, 0.34, 7.3], [7.17, 10.47, 1.95], [5.73, 4.9, 0.83], [7.88, 4.18, 7.45], [10.27, 7.19, 0.01], [4.32, 1.67, 6.47], [1.37, 9.64, 1.22], [7.47, 2.57, 5.02], [6.92, 10.31, 5.1], [7.16, 7.95, 7.96], [1.05, 4.65, 1.09], [2.39, 8.49, 6.52], [4.79, 7.18, 0.1], [6.01, 5.2, 5.56], [9.89, 1.14, 7.39], [0.49, 8.58, 8.66], [8.48, 7.98, 4.48], [6.18, 10.5, 9.63], [5.51, 5.76, 3.11], [3.7, 6.79, 5.32], [2.51, 5.76, 9.5], [6.32, 8.36, 3.19], [3.91, 9.3, 2.02], [3.64, 3.6, 10.21], [8.09, 2.56, 2.01], [3.57, 3.96, 5.94], [0.2, 7.63, 5.71], [7.06, 5.8, 9.48], [0.5, 1.41, 2.16], [9.36, 8.88, 1.87], [6.9, 1.63, 7.19], [9.85, 5.43, 8.33], [5.37, 2.1, 1.05], [0.92, 0.37, 9.7], [2.26, 0.25, 3.38], [9.02, 0.21, 10.18], [1.75, 5.93, 7.15], [10.23, 6.54, 2.8], [1.49, 2.3, 5.09], [8.98, 4.8, 0.72], [4.69, 7.03, 7.84], [2.81, 1.47, 1.02], [1.74, 5.33, 4.51], [8.26, 6.34, 6.32], [6.99, 8.28, 0.16]], "Si": [[1.84, 0.5, 1.82], [5.98, 9.15, 4.55], [9.14, 5.08, 6.89], [4.01, 2.13, 0.15]]}}, "density": {"method": "The volume that VASP's r²SCAN+rVV10 gave after the learned potential's quench.", "known_error": "It was 4% from the measured density (root mean square) in 45 oxide glasses and dense films.", "g_per_cm3": 6.63}, "thermal_conductivity": {"method": "Calculated by the harmonic theory of Allen and Feldman, in r²SCAN+rVV10 without spin, by our plane-wave PAW DFT code. That relaxed the cell's atoms again at its volume, to 0.003 eV/Å, and found its force constants by perturbation theory, at 500 eV and Γ. They were interpolated to 4×4×4 wavevectors, with the long-ranged forces of the Born charges. A mode's diffusivity sums its couplings to the others by the heat flux, and we gave that sum's delta function a Gaussian's standard deviation of 1.3 meV, which is four spacings of the lower half of the modes. The modes have Bose–Einstein statistics, and the structure is frozen at every temperature. Anharmonicity, the long free paths of sound waves, any electrons' heat and a film's interfaces are left out.", "known_error": "It usually reads low, and it failed its check on films. For about 55 bulk oxide glasses at room temperature, it gave a median 0.8 of the measured value, and 0.65 to 1.1 for eight in ten. About a quarter of those were measured as diffusivities, which we multiplied by our own heat capacities. For 19 oxide and nitride films the median was 0.8 too, but that range was 0.5 to 1.6, and it predicted the changes between one laboratory's films no better than assuming none. In–Zn and In–Ga–Zn oxides read 0.45 to 0.75, and no oxide of Hf or Zr could be checked. Other temperatures are nearly unchecked, and the cold values can be much lower still, as Si₃N₄'s was at 100 K.", "at_300_k_w_per_m_k": 0.821, "along_x_y_and_z_at_300_k_w_per_m_k": [0.824, 0.807, 0.833], "by_temperature_w_per_m_k": {"100 K": 0.359, "150 K": 0.522, "200 K": 0.651, "250 K": 0.749, "300 K": 0.821, "400 K": 0.915, "500 K": 0.969, "600 K": 1.0}}, "dielectric_response": {"method": "Perturbation theory in r²SCAN+rVV10 by our DFT code, on a shifted 2×2×2 mesh, with the ions' part from the harmonic modes at Γ. One soft mode can dominate that part in a cell.", "known_error": "These weren't themselves checked against measurements. In 356 oxide cells both constants were a median 2% above those of a method in VASP, whose static constant erred by about 25% against measured oxides. That one was 1.6 to 1.8 times too high for five of nine films with much La or Zr, and only 0.4 to 0.6 of the four highest measured constants, those of Nb₂O₅, SrTa₂O₆, LaLuO₃ and a bismuth borate.", "electronic_dielectric_constant": 3.57, "static_dielectric_constant": 15.0, "mean_born_charges_e": {"Al": 2.98, "Hf": 4.7, "O": -2.16, "Si": 3.5}}, "run_times": ["r²SCAN+rVV10 relaxation, perturbation theory with a field and Allen–Feldman sums in our DFT code (101 atoms): 649 s on 16 vCPUs (AMD EPYC)."]}